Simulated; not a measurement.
{"formula": "BaB4O7", "space_group": "Pnma", "property": "relaxed structure and formation energy", "method": {"name": "r²SCAN", "program": "dft", "known_error": "On oxides and halides in our tests, it missed measured formation enthalpies by 0.07 eV per atom and volumes by 1% on average. Its competing phases and elements may have used any of our builds. Put on one zero, their energies agreed within 0.13 meV per atom in nine of ten, but about one magnetic run in fifty ended in another state."}, "notes": ["A learned potential took the relaxation's first steps, and DFT finished it. No distortion of lower symmetry was looked for, except any that an order of spins or orbitals brings, so the crystal may be unstable against one.", "The hull is built from a list of measured and predicted phases of these elements, in the same method. Most of those were relaxed by a learned potential and then loosely by DFT, which in a few left the potential's cell as it was.", "A label such as B1 counts that element's sites, in the structure's order.", "The measured crystal that matches it was made under high pressure, and may be only metastable at normal pressure.", "The formation energy is relative to bcc Ba, α-rhombohedral B and O₂ molecules.", "The gap in r²SCAN is typically 20 to 30% too narrow, by our tests."], "values": {"formation_energy_eV_per_atom": -2.807, "energy_above_hull_meV_per_atom": 0, "cohesive_energy_eV_per_atom": 6.7, "band_gap_eV": 7.2, "gap_is_direct": false, "least_direct_gap_eV": 7.34, "density_g_per_cm3": 4.55, "volume_Å3_per_atom": 8.89, "magnetic_order": "none", "dimensions_of_bonding": 3, "is_polar": false, "nearest_neighbours_Å": {"B–O": 1.41, "Ba–O": 2.7}, "neighbours": {"Ba": "12 O at 2.70 to 3.12 Å [3 more O at 3.26 to 3.28 Å]", "B1 and B2": "4 O at 1.41 to 1.58 Å", "O1": "2 B at 1.46 Å (138° apart) and 2 Ba at 2.75 and 3.11 Å", "O2 and O3": "2 B at 1.41 to 1.46 Å (129 to 133° apart) and 2 Ba at 2.70 to 2.87 Å", "O4": "3 B (1 at 1.54, 1 at 1.55 and 1 at 1.58 Å) and 1 Ba at 3.12 Å"}, "shortest_distances_of_other_pairs_Å": {"Ba–B": 3.15}, "lowest_mixture_of_other_formulas": [{"formula": "Ba2B10O17", "space_group": "P-1", "share_of_atoms": 0.806, "formation_energy_eV_per_atom": -2.769, "structure_is_from": "the Materials Project"}, {"formula": "BaB2O4", "space_group": "P2_1/c", "share_of_atoms": 0.194, "formation_energy_eV_per_atom": -2.903, "structure_is_from": "our own calculations"}], "energy_above_that_mixture_meV_per_atom": -13}, "measured": ["Measured at an unlisted temperature: a = 9.017 Å, b = 10.994 Å and c = 4.307 Å (Solid State Sciences, 2009; COD 1511469). That crystal was made under high pressure. The relaxed volume is the same. In the measured cell, the relaxed fractional coordinates put every atom within 0.01 Å of its measured place.", "Measured on BaB4O7 (monoclinic, P21/c): density 3.57 g/cm³ (single crystal)."], "structure": {"cell": {"a": 9.014, "b": 10.997, "c": 4.306}, "sites": [["Ba", "4c", 0.1473, 0.25, 0.2297], ["B", "8d", 0.0894, 0.6264, 0.2062], ["B", "8d", 0.1578, 0.0005, 0.7216], ["O", "4c", 0.3665, 0.25, 0.7861], ["O", "8d", 0.0634, 0.1045, 0.7041], ["O", "8d", 0.1089, 0.6059, 0.8748], ["O", "8d", 0.1957, 0.538, 0.3777]], "relaxed_in": "r²SCAN", "before_relaxation": {"source": "a measured one from the Crystallography Open Database", "space_group": "Pnma", "cell": {"a": 9.017, "b": 10.994, "c": 4.307}, "sites": [["Ba", "4c", 0.1472, 0.25, 0.2302], ["B", "8d", 0.0894, 0.6262, 0.2058], ["B", "8d", 0.1575, 0.0006, 0.7207], ["O", "4c", 0.3655, 0.25, 0.7864], ["O", "8d", 0.0638, 0.1053, 0.7049], ["O", "8d", 0.1085, 0.6064, 0.8732], ["O", "8d", 0.1952, 0.5375, 0.3764]]}}, "notes_on_the_results": {"notes": ["Through its 12 O, Ba shares faces with 2 Ba, edges with 2 Ba and 10 B, and corners with 6 B. Through its 4 O, B1 shares edges with 3 Ba, and corners with 1 Ba and 5 B (B–O–B 119 to 138°). Through its 4 O, B2 shares edges with 2 Ba, and corners with 2 Ba and 6 B (B–O–B 119 to 133°).", "The BaB₂O₄ in the mixture lies 8 meV per atom below a measured form, which is in space group R3c (COD 2015570).", "Another structure of this formula, one built by analogy in space group Pmn2_1, lies 1 meV per atom above the crystal, which counts as a tie, and has nearly the same volume.", "The relaxed crystal is itself among the listed phases, one from the Materials Project, and the Materials Project or the COD lists a sample in its space group.", "No moments survive from a start with parallel spins.", "The band gap is indirect, from the zone-boundary point k = (0, 0, 0.5) to Γ. The least direct gap lies at a point near k = (0, 0, 0.05). Here k is in the reciprocal axes of the conventional cell."]}, "run_times": {"relaxation_and_ground_state": ["The learned potential PET-MAD, first guess at the structure, which DFT may not use (48 atoms): 24 s on 4 vCPUs (AMD EPYC).", "r²SCAN single point, 2 runs (48 atoms): 10 s (24 k-points, spin-polarised) and 18 s (96 k-points) on 16 vCPUs (AMD EPYC).", "r²SCAN relaxation (48 atoms, 24 k-points, 7 steps): 14 s on 16 vCPUs (AMD EPYC).", "r²SCAN single point with band energies, 3 runs (48 atoms, 24 k-points): from 10 s (bands at 15 k-points) to 20 s (bands at 62 k-points) on 16 vCPUs (AMD EPYC), summing to 40 s.", "Together these used 23 vCPU-minutes."]}}